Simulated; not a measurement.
{"formula": "K7BaY2B15O30", "space_group": "R32", "property": "point defect", "of": {"defect": "Y vacancy"}, "method": {"name": "r²SCAN supercell at one k-point, searched from several starting structures in PBEsol, corrected for its size, and set against HSE06's band edges", "program": "VASP 6.6.1, with our DFT code for the band edges and the permittivity, and pydefect 0.10.1 for the correction"}, "notes": ["Charges from +1 to −3 were calculated, in a supercell of 110 atoms whose images lie 13.0 Å apart. There, at one mean-value k-point, away from Γ, VASP relaxed 14 defect structures with PBEsol, and then, with r²SCAN, the best at each charge that the defect held. A relaxation stops, often at its first step in the second functional, once it is predicted to gain under 4 meV more in the first or 8 meV in the second, and that gain is counted. One that runs out of steps may have up to 50 meV left. The size correction (after Kumagai and Oba) uses a static permittivity of 6.3 to 7.7 by axis.", "Only the nearest neighbours are listed, so longer bonds may be left out.", "The remaining notes are on the crystal's structure and ground state.", "The gap in r²SCAN is typically 20 to 30% too narrow, by our tests."], "caution": "Some of these results are doubtful; see the notes after them.", "structure": {"cell": {"a": 13.005, "c": 15.849}, "sites": [["K", "3a", 0, 0, 0], ["K", "9d", 0.4888, 0, 0], ["K", "9e", 0.4656, 0, 0.5], ["Ba", "3b", 0, 0, 0.5], ["Y", "6c", 0, 0, 0.2685], ["B", "9d", 0.7484, 0, 0], ["B", "18f", 0.0795, 0.544, 0.2874], ["B", "18f", 0.1006, 0.8711, 0.1297], ["O", "18f", 0.005, 0.8167, 0.0756], ["O", "18f", 0.0082, 0.4746, 0.2203], ["O", "18f", 0.0364, 0.5974, 0.3406], ["O", "18f", 0.0367, 0.1455, 0.6314], ["O", "18f", 0.0639, 0.1671, 0.1955]], "relaxed_in": "r²SCAN", "starting_structure": "a measured one from the Crystallography Open Database"}, "values": {"stable_charges": null, "transition_levels": null, "formation_energy_with_fermi_level_at_valence_band_top_eV": null, "formation_energy_with_fermi_level_in_mid_gap_eV": null}, "ground_state": {"method": "r²SCAN", "program": "our DFT code", "energy_above_hull_meV_per_atom": 4, "magnetic_order": "none"}, "notes_on_the_results": {"notes": ["The band edges are HSE06's, by our DFT code, 6.2 eV apart. Aligned by the mean electrostatic potential, HSE06's valence-band top lies 0.85 eV below r²SCAN's, and its conduction-band bottom 0.33 eV above r²SCAN's, whose gap is 5.00 eV with the supercell's settings. Unless it is said below, a deep level stays put while those edges move, so its depth changes by that edge's shift.", "The defect's levels aren't settled, since at a charge of −1 and −2 a run didn't finish or didn't settle.", "The study goes on without counting those runs of the defect, so none of the numbers below is settled. That leaves no calculated state at a charge of −1 and −2, though one there may be stable. It may lie far lower, so any formation energy below may be far too high, and any charge beyond those that were calculated is a guess. As the Fermi level rises through the gap, the defect's charge goes from 0 to −1, then −2, then −3. (0/−1) isn't settled: at a charge of 0, a further hole may well be held like the one before it, but this method can't show by how much. (−1/−2) isn't settled: at a charge of −1, a state that holds its hole may be missing. (−2/−3) isn't settled: at a charge of −2, a state that holds its hole may be missing. It isn't known whether the defect can turn positive.", "At a charge of −3, one K atom nearby moves 1.2 Å towards the site, and then has 6 O at 2.75 to 2.87 Å and 3 B at 3.09 Å, while 3 other K atoms move 0.9 to 1.0 Å towards the site.", "Formation energy, not settled: 4.81 eV with the Fermi level in mid-gap (13.33 eV or less at the valence-band top and −4.45 eV at the conduction-band bottom), under the conditions of growth that favour the defect most, with a chemical potential, counted from the element at 0 K, of −8.46 eV for Y, in equilibrium with O₂ gas at 1000 K and 1 bar, solid YBO₃ from the Materials Project, solid KBaY(BO₃)₂ from the Materials Project and solid KBaB₅O₉ from the Materials Project. Under the conditions that favour it least, it costs 5.04 eV more. Where the energy is below zero, the defect would form until it had moved the Fermi level. These energies put the crystal 4 meV per atom above its competing phases of other formulas, which is within the functional's error, so it is taken as level with them, which narrows the chemical potentials' range or fixes them.", "At a charge of +1, −1 and −2 at least one starting structure didn't settle, or rearranged the whole cell, and is left out. At a charge of −1 or above, the vacancy's holes can bond the anions around it in many ways. So further starting structures brought those anions together, or moved one towards the empty site. The most promising new structures, if any, were also relaxed in r²SCAN, and count where it finds them clearly lower. A still lower one isn't ruled out. Not every starting structure settled in the search for a distortion that traps a hole at a charge of −3, so a lower state at a charge of −2 may have been missed.", "These further numbers aren't settled. At a charge of −2 the search for a trapped hole found one that is bound by 3.81 eV, but without the hole that structure relaxes in PBEsol to 0.72 eV below the counted one at −3. The distortion that traps the hole costs 0.98 eV, so that its light would peak at 1.38 eV. With a calculated band mass of 3.7 free-electron masses, a hydrogen-like model would bind the hole at a charge of −2 by roughly 10 eV, though it doesn't hold for so tight an orbit."], "on_the_method": {"known_error": "This sort of defect wasn't checked systematically, but donors' levels deeper than 0.1 eV were 0.4 eV from measured ones on average, and anion vacancies' 0.6 eV; formation energies were 0.5 eV off for Schottky and Frenkel pairs, nearly all in halides, and a like calculation of neutral oxygen vacancies was 0.8 eV off."}}, "run_times": {"this_property": ["Our DFT code, r²SCAN single point (55 atoms, 3×3×3 k-mesh): 13 s on 16 vCPUs (Intel Xeon).", "Our DFT code, HSE06 single point (55 atoms, 2×2×2 k-mesh): 1.7 min on 16 vCPUs (AMD EPYC).", "Our DFT code, r²SCAN single point with band energies (55 atoms, 32 k-points, bands at 4 k-points): 26 s on 16 vCPUs (Intel Xeon).", "Our DFT code, r²SCAN DFPT Γ-point phonons, permittivity and Born charges with their ground state (55 atoms, 3×3×3 k-mesh, further k-points of its own for the field's response): 8.7 min on 16 vCPUs (Intel Xeon).", "pydefect, finite-size charge corrections, 10 runs: 2 to 4 s each on 4 vCPUs, summing to 27 s.", "Its runs, timed or not, include those on the perfect crystal, and any on an element, but not those behind its hull of competing phases."]}}